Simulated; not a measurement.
{"formula": "Rb2Cr2TiSe6", "space_group": "C2/m", "property": "orbital make-up of the electronic states", "method": {"name": "r²SCAN+rVV10, with Löwdin's projections of the states", "program": "our DFT code", "known_error": "In our tests on 61 crystals, our DFT code and VASP agreed within 0.05 eV on a centre and 1 point on a share nine times in ten, but another choice of orbitals often changes a share by 10 to 60% of itself, and typically moves a centre by 0.1 eV, or by 0.3 for an early metal's d and 0.7 for a metal's p."}, "notes": ["Our DFT code projects the states on free atoms' orbitals, made orthogonal by Löwdin's method, and our own script averages over energy, so counts and shares are approximate.", "A shell's centre is the mean energy of the middle 80% of its filled states, over all its element's atoms, and its marks are the means around their 10% and 90% points. Its count includes its share of the bonds, so a formally empty shell has one too.", "Energies are from the valence-band top, and states are counted down to −17 eV. A shell may have gaps between its marks, so its centre is a mean and needn't be a level. Weight in a distant band can pull a mark far out, and the centre too.", "The shares of the highest filled and the lowest empty state are means over any states that are degenerate with them. Those within 0.3 eV can differ, since a flatter band nearby can outweigh that state.", "The rest of the states lies in shells that aren't named, such as most elements' outer s, or in no orbital, as between the atoms. Most metals' empty p shells aren't projected on, so their neighbours' counts and shares take in part of that weight.", "These states are calculated without spin–orbit coupling, which would split Rb 4p and Se 4p.", "The remaining notes are on the crystal's structure and ground state.", "Without a U, the gap in r²SCAN+rVV10 of a compound with moments on an open d shell can be several times too narrow.", "r²SCAN+rVV10 can choose the wrong magnetic order, or give one to a crystal that really has none."], "caution": "The crystal's structure or ground state is in some doubt; see the notes after the results.", "structure": {"cell": {"a": 6.401, "b": 11.102, "c": 8.275, "beta": 104.8}, "sites": [["Rb", "4g", 0, 0.1656, 0], ["Cr", "4h", 0, 0.3325, 0.5], ["Ti", "2c", 0, 0, 0.5], ["Se", "4i", 0.2802, 0, 0.3234], ["Se", "8j", 0.2275, 0.1663, 0.6764]], "relaxed_in": "r²SCAN+rVV10", "starting_structure": "a calculated one from the Alexandria database"}, "values": {"filled_shells": {"Rb 4p": {"electrons_per_atom": 6.0, "centre_eV": -11.68, "lower_mark_eV": -12.3, "upper_mark_eV": -11.5}, "Cr 3d": {"electrons_per_atom": 4.7, "centre_eV": -2.22, "lower_mark_eV": -4.6, "upper_mark_eV": -1.0}, "Ti 3d": {"electrons_per_atom": 2.5, "centre_eV": -2.92, "lower_mark_eV": null, "upper_mark_eV": -1.4}, "Se 4p": {"electrons_per_atom": 4.8, "centre_eV": -2.74, "lower_mark_eV": -4.4, "upper_mark_eV": -1.0}}, "shares_within_0.3_eV_of_the_valence_band_top_percent": {"Se 4p": 87, "Cr 3d": 8, "Ti 3d": 3, "the rest": 2}, "shares_within_0.3_eV_of_the_conduction_band_bottom_percent": {"Ti 3d": 74, "Se 4p": 12, "Cr 3d": 10, "the rest": 5}, "shares_of_the_highest_filled_state_percent": {"Se 4p": 98, "the rest": 1}, "shares_of_the_lowest_empty_state_percent": {"Ti 3d": 74, "Cr 3d": 12, "Se 4p": 7, "the rest": 7}, "other_spins_edge_below_the_valence_band_top_eV": 0.07, "other_spins_edge_above_the_conduction_band_bottom_eV": 0.04, "top_and_bottom_have_opposite_spins": true}, "ground_state": {"method": "r²SCAN+rVV10", "program": "our DFT code", "energy_above_hull_meV_per_atom": 14, "magnetic_order": "ferromagnetic", "kind_of_order_is_decided_in_this_method": false}, "notes_on_the_results": {"notes": ["Part of Ti 3d lies far down, among the s bands, which pull its lower mark down to −6.9 eV, so that isn't given as a value.", "The highest energy at which Rb 4p holds most of the states is −11.36 eV, and the next band begins 6.05 eV above that.", "The remaining notes are on the crystal's structure and ground state.", "The magnetic order is undecided, since the lowest states are too close to rank with confidence."]}, "run_times": {"this_property": ["Our DFT code, r²SCAN+rVV10 single point with density of states (11 atoms, 144 k-points, 700-point k-mesh for the density of states, spin-polarised): 78 s on 16 vCPUs (AMD EPYC)."]}}